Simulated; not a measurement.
{"formula": "Pb2ZrTiO6", "space_group": "R3m", "property": "a dopant's or impurity's charge states, levels and formation energy", "of": {"defect": "Cu on Ti's site"}, "series": ["Guests on Ti's site in Pb2ZrTiO6 (R3m)", "Cu on Ti's site in different crystals"], "results": {"r²SCAN": {"method": {"name": "r²SCAN supercell at one k-point, searched from several starting structures in PBEsol, corrected for its size, and set against HSE06's band edges, with the energies of the states that are stable or nearly so from a larger supercell of 130 atoms", "program": "VASP 6.6.1 for the supercells and the alignment of the band edges, and our DFT code for the host's permittivities, gap in HSE06 and competing phases, with our own scripts for the search, the relaxations and the size correction", "known_error": "As it's run here, against 45 measured levels of 3d metals on a site (19 in Si or Ge), this method was 0.21 eV off on average, or 17% of the gap (101% at worst), and mostly too high, where guessing mid-gap is 24% off. Any that it didn't find in the gap (8) count as at its edge. That missed our pass mark, since it often mistook the change from one guest to another. As it's run here, 30 levels of 3d metals were 0.19 eV from measured ones on average, or 22% of their mean depth, and mostly too high. Any that it didn't find in the gap (1) count as at its edge. The tests of the method as it's run here weren't blind: the calculation, and our rules for which values count, were refined after results on those cases had been seen, though nothing was fitted to them. With earlier builds and no larger supercell, a blind test passed our mark on 28 levels of Ti to Cu, nearly all in tetrahedral semiconductors, whose depths were 0.18 eV from measured ones on average (21% of the mean depth), though both in gaps of over 3.5 eV were 0.8 eV too high. Formation energies were checked only for 8 interstitial 3d metals in Si, and were 0.43 eV (16%) from measured ones on average, and mostly too low.", "formation_energies": "They are VASP's, all lowered by 0.02 eV, which is our DFT code's difference from it on single points at a charge of −2, each with its own elements. That is because VASP's PAW files here are lighter."}, "values": {"host_band_gap_in_HSE06_eV": 3.88, "stable_charges": null, "transition_levels": [{"charges": "0/-1", "above_valence_band_eV": null, "below_conduction_band_eV": null}, {"charges": "-1/-2", "above_valence_band_eV": 1.48, "below_conduction_band_eV": 2.4}, {"charges": "-2/-3", "above_valence_band_eV": 2.55, "below_conduction_band_eV": 1.33}], "formation_energy_with_fermi_level_at_valence_band_top_eV": {"0": null, "-1": 2.89, "-2": 4.37, "-3": 6.92}, "formation_energy_with_fermi_level_in_mid_gap_eV": 0.49, "growth_for_these_energies": {"favours_the_defect": "most", "chemical_potentials_from_elements_at_0_K_eV": {"Cu": -0.47, "Ti": -8.05}, "in_equilibrium_with": ["the phases into which the crystal would decompose, in its place", "O₂ gas at 1000 K and 1 bar", "solid CuO from the Materials Project", "solid PbO from the Materials Project", "solid PbTiO₃ from the Materials Project"]}, "unpaired_electrons": {"-1": 2, "-2": 1, "-3": 0}, "capture_of_a_carrier": {"charge_before": -1, "captures": "electron", "zero_phonon_line_eV": 2.4, "relaxation_energy_eV": 0.9, "mean_phonon_energy_meV": 64, "huang_rhys_factor": null, "classical_barrier_to_nonradiative_capture_eV": 0.63, "emission_peak_if_radiative_eV": 1.5, "emission_width_at_300_K_eV": 0.61}}, "bader_charges": {"method": "Bader's partition of r²SCAN's density in our DFT code, on VASP's structures and spins, in units of e. They are usually much smaller than formal charges.", "by_the_cell's_charge": {"+1": {"guest": 1.49, "atom_that_it_replaces": 2.35, "nearest_neighbours": [{"element": "O", "count": 6, "mean_charge": -1.03, "in_the_perfect_crystal": -1.3}]}, "−1": {"guest": 1.5, "atom_that_it_replaces": 2.35, "nearest_neighbours": [{"element": "O", "count": 6, "mean_charge": -1.25, "in_the_perfect_crystal": -1.3}]}, "−2": {"guest": 1.26, "atom_that_it_replaces": 2.35, "nearest_neighbours": [{"element": "O", "count": 6, "mean_charge": -1.3, "in_the_perfect_crystal": -1.3}]}, "−3": {"guest": 0.72, "atom_that_it_replaces": 2.35, "nearest_neighbours": [{"element": "O", "count": 2, "mean_charge": -1.28, "in_the_perfect_crystal": -1.28}]}}}, "second_code": {"method": "Our DFT code repeated the stable states in r²SCAN as single points on VASP's structures and spins, with its own PAW files and its own energies of the elements. It then searched each for a lower electronic state, with the spin free and the atoms held. The structures, the band edges, any change in a larger supercell and any hydrogen-like estimate are taken from the first calculation, so those aren't checked.", "levels_above_valence_band": {"(−1/−2)": {"VASP_eV": 1.48, "dft_eV": 1.48, "difference_as_percent_of_the_gap": 0.0}, "(−2/−3)": {"VASP_eV": 2.55, "dft_eV": 2.51, "difference_as_percent_of_the_gap": -1.0}}, "formation_energy_from_the_elements_in_mid_gap": {"VASP_eV": 8.09, "dft_eV": 8.06, "difference_as_percent": -0.3}, "search_by_charge": {"+1": "It found no state more than 0.05 eV lower.", "−1": "It found no state more than 0.05 eV lower.", "−2": "It found no state more than 0.05 eV lower.", "−3": "It found no state more than 0.05 eV lower."}}, "g0w0": {"method": "Our DFT code ran G₀W₀ from r²SCAN, without spin–orbit coupling, on the host's own cell, with a k-mesh of 4×4×4, and on the defect's closed shells, with the supercell's 60 sites and one k-point. A closed shell's quasiparticle gives the level with the atoms held, and our own code corrects that for the cell's size, taking its charge as a point. VASP's energy of the relaxation that follows is added where an electron leaves, and subtracted where one arrives. A level that takes several electrons at once is the mean of its steps. These levels weren't converged in the cell's size or checked against measurements, and a d or f level can depend strongly on the functional from which G₀W₀ starts.", "host's_gap_eV": 4.11, "levels": {"(−2/−3)": {"r²SCAN's_level_as_percent_of_HSE06's_gap": 66, "G₀W₀'s_level_above_its_valence_band_eV": 2.82, "as_percent_of_its_gap": 69, "steps": [{"from_charge": -3, "to_charge": -2, "G₀W₀'s_level_with_the_atoms_held_eV": 1.38, "r²SCAN's_relaxation_energy_eV": 1.48, "change_in_a_larger_supercell_eV": -0.04}]}}}}, "HSE06": {"method": {"name": "HSE06 supercell at one k-point, with the atoms relaxed from where r²SCAN left them after a search in PBEsol, and also from where the other hybrid did, and corrected for its size, with r²SCAN's changes of energy in a larger supercell of 130 atoms", "program": "Our DFT code, after the semilocal runs in VASP 6.6.1, with our own scripts for the search, the relaxations and the size correction", "known_error": "As it's run here, against 45 measured levels of 3d metals on a site (19 in Si or Ge), this method was 0.18 eV off on average, or 16% of the gap (101% at worst), where guessing mid-gap is 24% off. Any that it didn't find in the gap (7) count as at its edge. That missed our pass mark, since it often mistook the change from one guest to another. As it's run here, 30 levels of 3d metals were 0.18 eV from measured ones on average, or 21% of their mean depth. Any that it didn't find in the gap (5) count as at its edge. The tests of the method as it's run here weren't blind: the calculation, and our rules for which values count, were refined after results on those cases had been seen, though nothing was fitted to them."}, "values": {"host_band_gap_eV": 3.92, "stable_charges": [1, -1, -2, -3], "transition_levels": [{"charges": "+1/-1", "above_valence_band_eV": 0.29, "below_conduction_band_eV": 3.63}, {"charges": "-1/-2", "above_valence_band_eV": 0.82, "below_conduction_band_eV": 3.1}, {"charges": "-2/-3", "above_valence_band_eV": 2.61, "below_conduction_band_eV": 1.3}], "capture_of_a_carrier": {"charge_before": -3, "captures": "hole", "zero_phonon_line_eV": 2.61, "relaxation_energy_eV": 1.58, "mean_phonon_energy_meV": 34, "huang_rhys_factor": null, "classical_barrier_to_nonradiative_capture_eV": 0.17, "emission_peak_if_radiative_eV": 1.04, "emission_width_at_300_K_eV": 0.72}, "further_charges_may_be_stable": true}}, "DD-RSH-CAM": {"method": {"name": "DD-RSH-CAM supercell at one k-point, with the atoms relaxed from where r²SCAN left them after a search in PBEsol, and corrected for its size, with r²SCAN's changes of energy in a larger supercell of 130 atoms", "program": "Our DFT code, after the semilocal runs in VASP 6.6.1, with our own scripts for the search, the relaxations and the size correction", "known_error": "As it's run here, against 42 measured levels of 3d metals on a site (19 in Si or Ge), this method was 0.23 eV off on average, or 19% of the gap (89% at worst), where guessing mid-gap is 24% off. Any that it didn't find in the gap (7) count as at its edge. That missed our pass mark, since it often mistook the change from one guest to another. It gave no value for 3 more. As it's run here, 27 levels of 3d metals were 0.44 eV from measured ones on average, or 51% of their mean depth. We count that as a miss. Any that it didn't find in the gap (7) count as at its edge. It gave no value for 3 more, which may be the harder ones. The tests of the method as it's run here weren't blind: the calculation, and our rules for which values count, were refined after results on those cases had been seen, though nothing was fitted to them."}, "values": {"host_band_gap_eV": 4.42, "stable_charges": [1, -2, -3], "further_charges_may_be_stable": true, "transition_levels": [{"charges": "+1/-2", "above_valence_band_eV": 0.65, "below_conduction_band_eV": 3.77}, {"charges": "-2/-3", "above_valence_band_eV": 3.94, "below_conduction_band_eV": 0.47}]}}}, "formation_energy_from_the_elements_in_mid_gap": {"about": "The guest comes from its element at 0 K, and any atom that it replaces returns to its own, so no compound limits their chemical potentials. The Fermi level is in the middle of HSE06's gap, and each method has its own lowest charge there. The elements have r²SCAN's structures and magnetic orders in each method, but for weak moments and moves worth under 0.05 eV, and any change that r²SCAN found in a larger supercell is added in each. Unless it's noted otherwise, the r²SCAN and rev-vdW-DF2 values are VASP's, shifted by our DFT code's difference from it on single points in r²SCAN. The HSE06 value comes from the same code and supercells as its levels, with no dispersion forces. The rev-vdW-DF2 value comes from single points in VASP on r²SCAN's structures and spins, at each charge within 0.5 eV of the lowest in r²SCAN. HSE06's and rev-vdW-DF2's formation energies haven't been checked against measurements. HSE06's value rests on elemental Ti, and a hybrid is poorly suited to a metal with partly filled d bands.", "r²SCAN": {"program": "VASP, shifted towards our DFT code", "charge": -2, "energy_eV": 8.06}, "HSE06": {"program": "our DFT code", "charge": -2, "energy_eV": 7.77, "by_charge_with_fermi_level_at_valence_band_top_eV": {"+1": 10.29, "−1": 10.87, "−2": 11.69, "−3": 14.3}}, "rev-vdW-DF2": {"program": "VASP, shifted towards our DFT code", "charge": -2, "energy_eV": 7.91}, "agreement": {"on_the_sign": "they agree", "spread_eV": 0.29, "spread_as_percent_of_the_mean_size": 4}}, "explaining_quantities": {"about": "These are for the first supercell, and the charges that came out stable, except those whose energy is only an estimate. Each functional relaxes from the last one's structure, and stops once it's predicted to gain under 8 meV more (16 in r²SCAN, after its first step), so distances may be a few hundredths of an Å off its own minimum, or still the last one's. One k-point can split bonds that should be equal, by as much as 6% for a soft centre in a narrow gap, and so a splitting of that size doesn't show a real distortion. A guest's move off its site may be false too. Orbitals are Kohn–Sham ones at the supercell's one k-point, which misses the band edges, and count from that functional's own valence-band top with no correction for the cell's charge, so they aren't transition levels. The nearest atoms needn't all be bonded.", "host_band_edges_on_r²SCAN's_structure_with_the_mean_potentials_aligned": {"r²SCAN": {"valence_band_top_eV": 0.0, "conduction_band_bottom_eV": 2.99}, "HSE06": {"valence_band_top_eV": -0.43, "conduction_band_bottom_eV": 3.45}}, "host_static_permittivity_in_r²SCAN_principal_values": [30.0, 177.4, 177.4], "r²SCAN": {"moments_and_shares": "within VASP's atomic spheres", "nearest_atoms_of_the_replaced_atom_Å": {"O": [1.9, 1.9, 1.9, 2.07, 2.07, 2.07]}, "by_charge": {"+1": {"is_settled": false, "nearest_atoms_Å": {"O": [1.93, 1.94, 1.97]}, "guest_off_its_site_Å": 0.3, "largest_move_of_a_host_atom_Å": 1.28, "the_cell's_moment_μB": 2, "moment_on_the_guest_μB": 0.96, "highest_filled_orbital": {"eV": -0.03, "percent_on_the_guest": 2}, "lowest_empty_orbital": {"eV": 1.2, "percent_on_the_guest": 57}}, "-1": {"is_settled": false, "nearest_atoms_Å": {"O": [1.99, 1.99, 1.99, 2.01, 2.02, 2.04]}, "guest_off_its_site_Å": 0.09, "largest_move_of_a_host_atom_Å": 0.16, "the_cell's_moment_μB": 2, "moment_on_the_guest_μB": 0.99, "highest_filled_orbital": {"eV": -0.2, "percent_on_the_guest": 1}, "lowest_empty_orbital": {"eV": 1.06, "percent_on_the_guest": 55}}, "-2": {"is_settled": false, "nearest_atoms_Å": {"O": [1.97, 2.06, 2.07, 2.22, 2.22]}, "guest_off_its_site_Å": 0.06, "largest_move_of_a_host_atom_Å": 0.36, "the_cell's_moment_μB": 1, "moment_on_the_guest_μB": 0.7, "highest_filled_orbital": {"eV": 1.0, "percent_on_the_guest": 68}, "lowest_empty_orbital": {"percent_on_the_guest": 72}}, "-3": {"is_settled": false, "nearest_atoms_Å": {"O": [1.84, 1.84, 2.3, 2.49], "Pb": [2.94, 2.97]}, "guest_off_its_site_Å": 0.93, "largest_move_of_a_host_atom_Å": 0.55, "the_cell's_moment_μB": 0, "highest_filled_orbital": {"eV": 1.27, "percent_on_the_guest": 68}, "lowest_empty_orbital": {"eV": 3.19, "percent_on_the_guest": 0}}}}, "HSE06": {"moments_and_shares": "Hirshfeld's and Voronoi's, in our DFT code", "nearest_atoms_of_the_replaced_atom_Å": {"O": [1.88, 1.88, 1.89, 2.09, 2.09, 2.09]}, "by_charge": {"+1": {"nearest_atoms_Å": {"O": [1.93, 1.93, 1.97, 1.99]}, "guest_off_its_site_Å": 0.33, "largest_move_of_a_host_atom_Å": 1.28, "the_cell's_moment_μB": 2, "moment_on_the_guest_μB": 1.04, "highest_filled_orbital": {"eV": -0.16, "percent_on_the_guest": 1}, "lowest_empty_orbital": {"eV": 2.23, "percent_on_the_guest": 41}}, "-1": {"nearest_atoms_Å": {"O": [2.03, 2.04, 2.05]}, "guest_off_its_site_Å": 0.11, "largest_move_of_a_host_atom_Å": 0.16, "the_cell's_moment_μB": 2, "moment_on_the_guest_μB": 1.1, "highest_filled_orbital": {"eV": -0.25, "percent_on_the_guest": 0}, "lowest_empty_orbital": {"eV": 1.89, "percent_on_the_guest": 53}}, "-2": {"nearest_atoms_Å": {"O": [1.99, 1.99, 2.06, 2.08, 2.24, 2.24]}, "guest_off_its_site_Å": 0.07, "largest_move_of_a_host_atom_Å": 0.37, "the_cell's_moment_μB": 1, "moment_on_the_guest_μB": 0.79, "highest_filled_orbital": {"eV": -0.16, "percent_on_the_guest": 22}, "lowest_empty_orbital": {"eV": 3.56, "percent_on_the_guest": 69}}, "-3": {"nearest_atoms_Å": {"O": [1.84, 1.84, 2.33, 2.52], "Pb": [2.96, 3.01]}, "guest_off_its_site_Å": 0.91, "largest_move_of_a_host_atom_Å": 0.56, "the_cell's_moment_μB": 0, "highest_filled_orbital": {"eV": 0.94, "percent_on_the_guest": 61}, "lowest_empty_orbital": {"eV": 4.15, "percent_on_the_guest": 0}}}}, "DD-RSH-CAM": {"moments_and_shares": "Hirshfeld's and Voronoi's, in our DFT code", "nearest_atoms_of_the_replaced_atom_Å": {"O": [1.88, 1.88, 1.88, 2.09, 2.09, 2.1]}, "by_charge": {"+1": {"nearest_atoms_Å": {"O": [1.99, 2.03, 2.1, 2.23, 2.25]}, "guest_off_its_site_Å": 0.17, "largest_move_of_a_host_atom_Å": 0.68, "the_cell's_moment_μB": 2, "moment_on_the_guest_μB": 0.89, "highest_filled_orbital": {"eV": -0.22, "percent_on_the_guest": 0}, "lowest_empty_orbital": {"eV": 2.4, "percent_on_the_guest": 2}}, "-2": {"nearest_atoms_Å": {"O": [1.99, 2.01, 2.06, 2.1, 2.24, 2.25]}, "guest_off_its_site_Å": 0.07, "largest_move_of_a_host_atom_Å": 0.39, "the_cell's_moment_μB": 1, "moment_on_the_guest_μB": 0.89, "highest_filled_orbital": {"eV": -0.23, "percent_on_the_guest": 0}, "lowest_empty_orbital": {"eV": 4.81, "percent_on_the_guest": 0}}, "-3": {"nearest_atoms_Å": {"O": [1.86, 1.86, 2.32, 2.51, 2.97, 3.01]}, "guest_off_its_site_Å": 0.86, "largest_move_of_a_host_atom_Å": 0.57, "the_cell's_moment_μB": 0, "highest_filled_orbital": {"eV": 0.69, "percent_on_the_guest": 62}, "lowest_empty_orbital": {"eV": 4.8, "percent_on_the_guest": 1}}}}}, "structure": {"host": {"relaxed_in": "r²SCAN", "relaxed_by": "our DFT code", "cell": {"a": 5.734, "c": 14.243}, "sites": [["Pb", "3a", 0, 0, 0], ["Pb", "3a", 0, 0, 0.4975], ["Zr", "3a", 0, 0, 0.7297], ["Ti", "3a", 0, 0, 0.2297], ["O", "9b", 0.1667, 0.8333, 0.2936], ["O", "9b", 0.1768, 0.8232, 0.7988]], "starting_structure": "a calculated one from the Materials Project"}, "defect_in_r²SCAN": {"supercell_vectors_Å": [[5.734, -6.621, -4.748], [-2.867, 8.276, -4.748], [5.734, 6.621, 4.748]], "the_16_nearest_atoms_from_the_guest_by_charge_Å": {"+1, not settled": [["O", 1.19, 0.85, -1.25], ["O", -1.49, 0.64, -1.04], ["O", -0.29, -1.07, 1.59], ["O", -0.01, -1.62, -1.13], ["O", -0.07, 1.62, 1.14], ["O", 1.15, -0.9, 1.35], ["Pb", -0.06, -0.13, -3.08], ["Pb", -0.03, 3.01, -0.81], ["Pb", 3.04, -1.89, -0.79], ["Pb", 2.95, 1.51, 1.7], ["Pb", -2.99, 1.55, 1.69], ["Pb", -3.12, -1.95, -0.83], ["Zr", 2.87, 1.52, -2.14], ["Zr", -2.95, 1.48, -2.1], ["Pb", -0.16, -3.57, 1.68], ["Zr", -0.04, -3.37, -2.08]], "-1, not settled": [["O", -1.46, -0.85, 1.05], ["O", 1.46, -0.85, 1.05], ["O", 0.0, 1.69, 1.05], ["O", 1.36, 0.78, -1.26], ["O", -1.38, 0.77, -1.27], ["O", -0.01, -1.59, -1.28], ["Pb", 0.0, -0.02, -3.19], ["Pb", -2.75, -1.56, -0.84], ["Pb", 2.76, -1.59, -0.82], ["Pb", 0.0, 3.2, -0.8], ["Pb", 0.01, -3.15, 1.53], ["Pb", 2.74, 1.58, 1.53], ["Pb", -2.75, 1.61, 1.54], ["Pb", 0.01, 0.02, 3.89], ["Zr", 2.88, 1.66, -2.3], ["Zr", -2.88, 1.7, -2.3]], "-2, not settled": [["O", 1.24, 0.81, -1.3], ["O", -1.41, -0.97, 1.0], ["O", 1.49, -1.02, 0.99], ["O", -0.3, 1.78, 1.01], ["O", -1.58, 0.64, -1.43], ["O", -0.12, -1.69, -1.43], ["Pb", -2.57, -1.6, -1.0], ["Pb", -0.13, -0.05, -3.2], ["Pb", -0.17, 3.19, -0.86], ["Pb", 0.0, -3.02, 1.36], ["Pb", 2.85, -1.59, -0.88], ["Pb", -2.67, 1.57, 1.43], ["Pb", 2.88, 1.62, 1.48], ["Pb", -0.11, 0.01, 3.83], ["Zr", 2.76, 1.61, -2.35], ["Zr", 2.83, -1.7, 2.42]], "-3, not settled": [["O", 1.05, -1.5, 0.17], ["O", -0.78, 1.66, 0.16], ["O", -2.05, -0.99, 0.25], ["O", 1.11, 0.4, -2.19], ["Pb", 2.47, 1.45, 0.67], ["Pb", -0.2, -0.2, 2.96], ["O", -1.85, 0.52, -2.29], ["O", -0.51, -1.94, -2.24], ["Pb", 2.21, -1.73, -1.78], ["Pb", -3.08, 1.23, 0.57], ["Pb", -0.63, 2.96, -1.74], ["O", 1.03, 2.11, 2.6], ["O", 2.36, -0.19, 2.59], ["Pb", -0.15, -3.49, 0.58], ["Zr", -0.43, 3.11, 1.64], ["Zr", 2.56, -1.94, 1.6]]}}}, "notes": {"on all the methods": ["Charges from +1 to −3 were calculated, in a supercell of 60 atoms whose images lie 10.0 Å apart. There, at one mean-value k-point, away from Γ, VASP relaxed 118 defect structures with PBEsol, and then, with r²SCAN, the best at each charge that the defect held. A relaxation stops, often at its first step in the second functional, once it is predicted to gain under 4 meV more in the first or 8 meV in the second (16 after its first step), and that gain is counted. One that runs out of steps may have up to 50 meV left. The size correction (after Kumagai and Oba) uses a static permittivity of 30 to 177 by axis. Of the structures in PBEsol, 52 began from random distortions, at charges of +1, 0, −1, −2 and −3, and four of these came to no usable end. Where PBEsol left other forms near the best there, the lowest few were relaxed in r²SCAN too. Next, eight in PBEsol began from the best structure of a nearby charge. Last, at +1 and 0, 28 in PBEsol began with two of the host's O atoms joined. That stage found no clearly lower state that is counted. Since the first supercell's size can decide between close structures, four more of them, at charges of −1, −2 and −3, were relaxed in r²SCAN in a larger one too. No clearly lower state came of that.", "Only the nearest neighbours are listed, so longer bonds may be left out.", "Every value leaves out spin–orbit coupling, which in r²SCAN narrows the host's gap by 0.03 eV (1%).", "The host was relaxed with its symmetry kept. On a coarser k-mesh that both codes took, VASP's gap with the supercell's PAW files differs from our DFT code's in HSE06 by −0.056 eV (−1.4%), and in DD-RSH-CAM by +0.013 eV (+0.3%). The conduction-band bottom is set by our DFT code's gap, so depths below it from VASP's cells would change by as much against VASP's own.", "DD-RSH-CAM's share of exact exchange comes from the electronic permittivity in r²SCAN, and wasn't made self-consistent. Fitted to the screening in the random-phase approximation on r²SCAN's bands, its inverse range is 1.40 Å⁻¹.", "The search can still miss a lower structure. In 91 settled defects of a random sample, twelve further random starting structures at each charge that they held lowered the least energy at some Fermi level by over 0.1 eV in 11, in r²SCAN's first supercell. The median of those falls was 0.4 eV (17% of the gap), and the largest 1.9 eV. Counting unstable charges too, 27 of 424 states fell by over 0.1 eV. This record's values include no such further random structures.", "To scale any error here, 0.1 eV is 2.6% of this crystal's gap in HSE06. The tests and other runs of ours that the methods' notes cite mostly used earlier builds of the programs."], "on r²SCAN": ["Aligned by the mean electrostatic potential, HSE06's valence-band top lies 0.43 eV below r²SCAN's, and its conduction-band bottom 0.46 eV above r²SCAN's, whose gap is 2.99 eV with the supercell's settings. Unless it is said below, a deep level stays put while those edges move, so its depth changes by that edge's shift.", "With r²SCAN, VASP also relaxed the states that are stable or nearly so in a larger supercell, of 130 atoms whose images lie 12.8 Å apart, and corrected them likewise. That changed their energies by +0.02 eV at +1, −0.07 eV at 0, −0.02 eV at −1, +0.03 eV at −2 and −0.02 eV at −3. The results include those changes, while the structures and the relaxation that follows a capture are the first cell's. Any other charge takes the change of the nearest one that was repeated. Counting from the valence-band top, the first cell alone gave (+1/−1) unsettled at 0.17 eV; (−1/−2) at 1.43 eV; (−2/−3) at 2.59 eV.", "The level (0/−1) isn't given: a further hole may well be held like the one before it, but this method can't show how deeply. Whatever that state's energy, the charges +1 and −1 cross 0.15 eV above the valence-band top and 3.73 eV below the conduction-band bottom, so the acceptor level is at least that deep.", "At a charge of −3, it has 2 O at 1.84 Å, where Ti had 6 O at 1.89 to 2.09 Å (of which 4 O are now 2.30 to 3.01 Å away), and lies 0.9 Å off the site. At a charge of −2, with one unpaired electron and 70% of the atoms' spin on one Cu, it has 6 O at 1.97 to 2.22 Å, where Ti had 6 O at 1.89 to 2.09 Å. At a charge of −1, with two unpaired electrons and 50% of the atoms' spin on one Cu, it has 6 O at 1.99 to 2.04 Å, where Ti had 6 O at 1.89 to 2.09 Å.", "These energies put the crystal 31 meV per atom above its competing phases of other formulas, so it is taken as level with them, which narrows the chemical potentials' range or fixes them.", "At a charge of −1 the defect can capture an electron from the conduction-band bottom, which frees 2.40 eV. The atoms then move, by 6.0 amu^½ Å in mass-weighted distance, and give 0.90 eV to phonons, so the emission peaks at 1.50 eV. Of that relaxation, 0.32 eV is the correction for the cell's size, mostly for the ions' polarisation beyond it. The motion and its forces are only those within the cell. By the forces that set off that motion, the phonons' mean energy is 64 meV. That makes the band 0.57 eV wide at half its height in the cold, and 0.61 eV at 300 K. The two states' parabolas cross 0.63 eV up, which is the classical barrier to capture without light. Any error in HSE06's gap passes into these energies. Stiff modes rule the phonons' mean energy, and far softer ones the atoms' motion, so that Huang–Rhys factor can't be trusted. This isn't the light of a transition within Cu's own d or f shells, which wasn't calculated. The electron is taken from its band's edge, though by this method it first traps itself in this crystal, by 0.39 eV, which would lower the zero-phonon line by as much. In our tests of an earlier version of this method in GaN, emission peaks were 0.15 to 0.9 eV too low, or 4 to 26% of its gap.", "Where Cu has a partly filled d or f shell, its levels are less sure, since r²SCAN misplaces such a shell. The spin isn't settled, since in the first supercell, with no unpaired electrons the charge of +1 lies only about 0.13 eV higher than with two.", "These further numbers aren't settled. By r²SCAN's own states, at +1, 0, −1, −2 and −3, (0/−1) lies 0.11 eV inside the valence band. A carrier in a wide orbital is counted from its band edge there, and moves with it from r²SCAN to HSE06. The energy of so spread a hole depends on the cell. At its one k-point, the perfect crystal's highest filled level lies 0.29 eV below the valence-band top.", "Whether a charge more positive than 0 is stable isn't known, since that turns on an energy that this method can't give.", "These numbers aren't settled, and are only for information. The charges that came out stable are +1, −1, −2 and −3. With the Fermi level at the valence-band top, the formation energy came out at 2.58 eV at a charge of +1 and 2.89 eV or less at 0. A bound isn't a run's energy, but that of the next charge with a weakly bound carrier added. Counted from the valence-band top, the runs put the level (+1/−1) at 0.15 eV.", "O₂ is taken as no richer than at 1000 K and 1 bar, and all else is at 0 K. With the Fermi level less than 1.70 eV below the conduction-band bottom its energy is below zero, so it would form until it had pushed the Fermi level back.", "In such a compound of Pb and Ti, HSE06's gap may be too wide as well as too narrow, and the levels' depths err with it. The edges' error also passes into the formation energies of charged states, and of those with a shallow or localised carrier.", "The chemical potentials rest on energies at 0 K in r²SCAN, by our DFT code, of the elements, the host and any competing phases, each relaxed within its symmetry and searched for lower magnetic states in small cells. Those phases were picked from lists of known and predicted crystals by earlier calculations and learned potentials' estimates, so one may have been missed. Unmeasured cells that seem to be only the host with a little of the guest weren't counted."], "on HSE06": ["Our DFT code then relaxed the perfect cell and seven of the defect's structures in HSE06, on the same lattice. The perfect cell's atoms moved by up to 0.04 Å, which gained 0.07 eV, and the defect's structures were given the same moves beforehand. The valence-band top and the gap of 3.92 eV are HSE06's by our DFT code for the crystal's own cell, whose atoms were relaxed likewise, but on a k-mesh and with its symmetry kept. That widened the gap by 0.04 eV.", "At each structure's end our DFT code searched for a lower electronic state, with the net spin free. The atoms were held in that search, so it can miss a state that is lower only once they have moved. For the states that count it found none more than 0.03 eV lower.", "At a charge of +1 the defect was also relaxed from the structure and spin that it has in DD-RSH-CAM, which gave no clearly lower state that it holds tightly.", "With r²SCAN, VASP also relaxed the states that are stable or nearly so in a larger supercell, of 130 atoms whose images lie 12.8 Å apart, and corrected them likewise. That changed their energies by +0.02 eV at +1, −0.07 eV at 0, −0.02 eV at −1, +0.03 eV at −2 and −0.02 eV at −3. HSE06 wasn't run in that cell, and its energies at those charges are given the same changes. Any other charge takes the change of the nearest one that was repeated.", "As the Fermi level rises through the gap, the defect's charge goes from +1 to −1, then −2, then −3. (+1/−1) lies 0.29 eV above the valence-band top and 3.63 eV below the conduction-band bottom. It takes more than one electron at once (negative U), and there the charge 0 lies 0.29 eV higher. (−1/−2) lies 0.82 eV above the valence-band top and 3.10 eV below the conduction-band bottom. (−2/−3) lies 2.61 eV above the valence-band top and 1.30 eV below the conduction-band bottom.", "Counting from the valence-band top, the study from r²SCAN's energies, in HSE06's gap of 3.88 eV on r²SCAN's structure, has (+1/−1) unsettled at 0.15 eV; (−1/−2) at 1.48 eV; (−2/−3) at 2.55 eV. Not all of that study's levels are settled.", "At a charge of −3, it has 2 O at 1.84 Å, where Ti had 6 O at 1.87 to 2.11 Å (of which 4 O are now 2.33 to 3.04 Å away), and lies 0.9 Å off the site. At a charge of −2, with one unpaired electron and 78% of the atoms' spin on one Cu, it has 6 O at 1.99 to 2.24 Å, where Ti had 6 O at 1.87 to 2.11 Å.", "The defect's own relaxation in HSE06 gained 0.07 eV at +1, 0.02 eV at 0, 0.01 eV at −1, 0.06 eV at −2 and 0.06 eV at −3.", "At a charge of −3 the defect can capture a hole from the valence-band top, which frees 2.61 eV. The atoms then move, by 13.8 amu^½ Å in mass-weighted distance, and give 1.58 eV to phonons, so the emission peaks at 1.04 eV. Of that relaxation, 0.34 eV is the correction for the cell's size, mostly for the ions' polarisation beyond it. The motion and its forces are only those within the cell. By the forces that set off that motion, the phonons' mean energy is 34 meV. That makes the band 0.55 eV wide at half its height in the cold, and 0.72 eV at 300 K. The two states' parabolas cross 0.17 eV up, which is the classical barrier to capture without light. Any error in HSE06's gap passes into these energies. Stiff modes rule the phonons' mean energy, and far softer ones the atoms' motion, so that Huang–Rhys factor can't be trusted. This isn't the light of a transition within Cu's own d or f shells, which wasn't calculated. This hybrid's light, as it's calculated here, wasn't checked against measurement.", "Where Cu has a partly filled d or f shell, its levels are less sure, since its starting structures and spins come from semilocal functionals, and a hybrid too can misplace such a shell.", "In such a compound of Pb and Ti, HSE06's gap may be too wide as well as too narrow, and the levels' depths err with it.", "The search didn't go past a charge of +1, at which two O are bonded to each other. Such a state can often take a further hole, so a higher charge may be stable."], "on DD-RSH-CAM": ["Our DFT code then relaxed the perfect cell and six of the defect's structures in DD-RSH-CAM, on the same lattice. The perfect cell's atoms moved by up to 0.06 Å, which gained 0.17 eV, and the defect's structures were given the same moves beforehand. The valence-band top and the gap of 4.42 eV are DD-RSH-CAM's by our DFT code for the crystal's own cell, whose atoms were relaxed likewise, but on a k-mesh and with its symmetry kept. That widened the gap by 0.05 eV. DD-RSH-CAM's share of exact exchange falls from 100% at short range to 16% at long range, which is the inverse of the crystal's electronic permittivity, and is half way between at 0.3 Å. Where a band edge is made of d levels whose shell isn't full, DD-RSH-CAM's gap can be far too wide: by 1 to 3 eV in the monoxides from MnO to NiO (Liu et al., 2020, J. Phys.: Condens. Matter 32, 015502). In our tests it is 0.7 eV too wide in TiO₂, whose shell is empty, and in LiCoO₂, whose cobalt has no moment, it is 6.5 eV where HSE06 gives 4.2.", "At each structure's end our DFT code searched for a lower electronic state, with the net spin free. The atoms were held in that search, so it can miss a state that is lower only once they have moved. At a charge of +1 the state that counts is that search's, with two unpaired electrons, and lies 1.51 eV below the state with no net spin from which the search began, which is part of its gain on relaxing.", "With r²SCAN, VASP also relaxed the states that are stable or nearly so in a larger supercell, of 130 atoms whose images lie 12.8 Å apart, and corrected them likewise. That changed their energies by +0.02 eV at +1, −0.07 eV at 0, −0.02 eV at −1, +0.03 eV at −2 and −0.02 eV at −3. DD-RSH-CAM wasn't run in that cell, and its energies at those charges are given the same changes. Any other charge takes the change of the nearest one that was repeated.", "As the Fermi level rises through the gap, the defect's charge goes from +1 to −2, then −3. (+1/−2) lies 0.65 eV above the valence-band top and 3.77 eV below the conduction-band bottom. It takes more than one electron at once (negative U), and there the charge 0 lies 0.52 eV higher and −1 lies 0.09 eV higher. (−2/−3) lies 3.94 eV above the valence-band top and 0.47 eV below the conduction-band bottom.", "Counting from the valence-band top, the study from r²SCAN's energies, in HSE06's gap of 3.9 eV, has (+1/−1) unsettled at 0.15 eV; (−1/−2) at 1.48 eV; (−2/−3) at 2.55 eV. That puts (−1/−2) 2.40 eV and (−2/−3) 1.33 eV below HSE06's conduction-band bottom. Not all of that study's levels are settled.", "At a charge of −3, it has 2 O at 1.86 Å, where Ti had 6 O at 1.86 to 2.11 Å (of which 4 O are now 2.32 to 3.01 Å away), and lies 0.9 Å off the site. At a charge of −2, with one unpaired electron and 88% of the atoms' spin on one Cu, it has 6 O at 1.99 to 2.25 Å, where Ti had 6 O at 1.86 to 2.11 Å.", "The defect's own relaxation in DD-RSH-CAM gained 3.41 eV at +1, 0.02 eV at 0, 0.02 eV at −1, 0.17 eV at −2 and 0.20 eV at −3.", "The following capture's numbers are only for information, and aren't settled, since one of its two states isn't counted as stable. At a charge of −1 the defect can capture an electron from the conduction-band bottom, which frees 3.86 eV. The atoms then move, by 6.1 amu^½ Å in mass-weighted distance, and give 1.28 eV to phonons, so the emission peaks at 2.58 eV. Of that relaxation, 0.36 eV is the correction for the cell's size, mostly for the ions' polarisation beyond it. The motion and its forces are only those within the cell. By the forces that set off that motion, the phonons' mean energy is 73 meV, and so the Huang–Rhys factor is 18. That makes the band 0.72 eV wide at half its height in the cold, and 0.76 eV at 300 K. The two states' parabolas cross 1.3 eV up, which is the classical barrier to capture without light. Any error in DD-RSH-CAM's gap passes into these energies. This capture is at the level (−1/−2), 0.56 eV above the valence-band top and 3.86 eV below the conduction-band bottom. That isn't among the levels above, since the state at a charge of −1 misses being stable by 0.09 eV where it comes nearest. In that state, with two unpaired electrons and 65% of the atoms' spin on one Cu, it has 6 O at 1.97 to 2.04 Å, where Ti had 6 O at 1.86 to 2.11 Å.", "Where Cu has a partly filled d or f shell, its levels are less sure, since its starting structures and spins come from semilocal functionals, and a hybrid too can misplace such a shell.", "The search can miss holes that are trapped on separate anions, and the hybrid was given a further start for them only where its notes say so, on one choice of atoms. So a state with several holes may lie lower than any here, by some tenths of an eV or more, which would move or add levels on the valence band's side."]}, "run_times": ["HSE06 single point, with a search for lower states, in our DFT code, 2 runs (60 atoms): 232 to 397 s each on 8 vCPUs (AMD EPYC).", "HSE06 relaxation, with a search for lower states, in our DFT code, 9 runs (60 atoms): 218 to 10,068 s each on 8 vCPUs (AMD EPYC, Intel Xeon).", "HSE06 band edges of the host in our DFT code (10 atoms): 26 s on 16 vCPUs (AMD EPYC).", "HSE06 relaxation of the host's own cell in our DFT code (10 atoms): 149 s on 8 vCPUs (Intel Xeon).", "HSE06 band edges of the host in our DFT code (10 atoms): 80 s on 8 vCPUs (Intel Xeon).", "DD-RSH-CAM single point, with a search for lower states, in our DFT code, 2 runs (60 atoms): 562 to 2,300 s each on 8 vCPUs (AMD EPYC).", "DD-RSH-CAM relaxation, with a search for lower states, in our DFT code, 9 runs (60 atoms): 348 to 9,276 s each on 8 vCPUs (AMD EPYC, Intel Xeon).", "DD-RSH-CAM band edges of the host in our DFT code (10 atoms): 46 s on 16 vCPUs (AMD EPYC).", "DD-RSH-CAM relaxation of the host's own cell in our DFT code (10 atoms): 126 s on 8 vCPUs (AMD EPYC).", "DD-RSH-CAM band edges of the host in our DFT code (10 atoms): 94 s on 8 vCPUs (AMD EPYC).", "HSE06 single point of a reference in our DFT code, 2 runs (1 to 2 atoms): 37 to 38 s each on 8 vCPUs (AMD EPYC).", "r²SCAN single point, with a search for lower states, in our DFT code, 5 runs (60 atoms): 42 to 98 s each on 8 vCPUs (AMD EPYC, Intel Xeon).", "r²SCAN single point of a reference in our DFT code, 2 runs (1 to 2 atoms): 4 to 6 s each on 8 vCPUs (AMD EPYC).", "G₀W₀ of the host in our DFT code (10 atoms): 34 s on 16 vCPUs (Intel Xeon).", "G₀W₀ of a doped supercell in our DFT code (60 atoms): 67 s on 16 vCPUs (Intel Xeon)."]}